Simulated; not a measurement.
{"formula": "Na2MnSc2S6", "space_group": "C2/m", "property": "relaxed structure and formation energy", "method": {"name": "r²SCAN", "program": "dft", "known_error": "On compounds other than oxides and halides in our tests, it missed measured formation enthalpies by 0.06 eV per atom and volumes by 1.6% on average. Its competing phases and elements may have used any of our builds. Put on one zero, their energies agreed within 0.13 meV per atom in nine of ten, but about one magnetic run in fifty ended in another state."}, "notes": ["A learned potential took the relaxation's first steps, and DFT finished it. No distortion of lower symmetry was looked for, except any that an order of spins or orbitals brings, so the crystal may be unstable against one.", "The hull is built from a list of measured and predicted phases of these elements, in the same method. Most of those were relaxed by a learned potential and then loosely by DFT, which in a few left the potential's cell as it was.", "In our tests the cohesive energies of 22 transition metals missed by 0.4 eV per atom on average, and a compound carries its elements' errors in proportion.", "A label such as S1 counts that element's sites, in the structure's order.", "Our list of phases has no other structure of this formula, so none was compared.", "r²SCAN can choose the wrong magnetic order, or give one to a crystal that really has none."], "caution": "Some of these results are doubtful; see the notes after them.", "structure": {"cell": {"a": 6.318, "b": 10.837, "c": 7.008, "beta": 107.54}, "sites": [["Na", "4g", 0, 0.1689, 0], ["Mn", "2c", 0, 0, 0.5], ["Sc", "4h", 0, 0.333, 0.5], ["S", "4i", 0.2402, 0, 0.2941], ["S", "8j", 0.2262, 0.156, 0.7077]], "relaxed_in": "r²SCAN", "before_relaxation": {"source": "a calculated one from the Alexandria database", "space_group": "C2/m", "cell": {"a": 6.322, "b": 10.836, "c": 7.09, "beta": 107.3}, "sites": [["Na", "4g", 0, 0.1688, 0], ["Mn", "2c", 0, 0, 0.5], ["Sc", "4h", 0, 0.3327, 0.5], ["S", "4i", 0.2402, 0, 0.2959], ["S", "8j", 0.2253, 0.1556, 0.706]]}}, "values": {"formation_energy_eV_per_atom": -1.625, "energy_above_hull_meV_per_atom": 56, "cohesive_energy_eV_per_atom": 4.46, "band_gap_eV": 0.79, "gap_is_direct": false, "least_direct_gap_eV": 0.98, "density_g_per_cm3": 2.78, "volume_Å3_per_atom": 20.8, "magnetic_order": "ferromagnetic", "kind_of_order_is_decided_in_this_method": false, "net_moment_μB_per_formula_unit": 3.0, "dimensions_of_bonding": 3, "is_polar": false, "nearest_neighbours_Å": {"Mn–S": 2.39, "Sc–S": 2.57, "Na–S": 2.83}, "neighbours": {"Na": "6 S (4 at 2.83 and 2 at 2.94 Å) [NaS₆ octahedron, angles 74 to 103°]", "Mn": "6 S (2 at 2.39 and 4 at 2.40 Å) [MnS₆ octahedron]", "Sc": "6 S (4 at 2.57 and 2 at 2.58 Å) [ScS₆ octahedron, angles 82 to 94°]", "S1": "1 Mn at 2.39 Å, 2 Sc at 2.57 Å and 2 Na at 2.83 Å", "S2": "1 Mn at 2.40 Å, 2 Sc at 2.57 and 2.58 Å and 2 Na at 2.83 and 2.94 Å"}, "shortest_distances_of_other_pairs_Å": {"Mn–Sc": 3.61, "Na–Na": 3.62, "Sc–Sc": 3.62, "Na–Sc": 3.93, "Na–Mn": 3.95}, "lowest_mixture_of_other_formulas": [{"formula": "NaScS2", "space_group": "R-3m", "share_of_atoms": 0.727, "formation_energy_eV_per_atom": -2.018, "structure_is_from": "the Materials Project"}, {"formula": "MnS2", "space_group": "P-3m1", "share_of_atoms": 0.273, "formation_energy_eV_per_atom": -0.782, "structure_is_by_analogy": true}], "energy_above_that_mixture_meV_per_atom": 56}, "notes_on_the_results": {"notes": ["Another state ties with parallel spins, which are shown by convention.", "Through its 6 S, Na shares edges with 3 Na, 2 Mn and 4 Sc, and corners with 2 Mn and 4 Sc. Through its 6 S, Mn shares edges with 4 Na and 6 Sc, and corners with 4 Na. Through its 6 S, Sc shares edges with 4 Na, 3 Mn and 3 Sc, and corners with 4 Na.", "The formation energy is relative to bcc Na, antiferromagnetic δ-Mn (lower in r²SCAN than its usual form), hcp Sc (ferromagnetic in r²SCAN, unlike the real metal; the moments lower that metal by about 40 meV per Sc atom) and orthorhombic S₈.", "The magnetic order is undecided, since the lowest states are too close to rank with confidence.", "The gap depends on the order: in r²SCAN and on the same k-points, another state, with opposed spins and no net moment, has a gap that is 0.10 eV wider.", "The band gap is indirect, from Γ to the zone-boundary point k = (0.5, 0.5, 0). Both edges of the gap belong to the majority spin. The least direct gap within one spin lies at Γ. Here k is in the reciprocal axes of the conventional cell.", "Without a U, the gap in r²SCAN of a compound with moments on an open d shell can be several times too narrow."]}, "run_times": {"relaxation_and_ground_state": ["The learned potential PET-OMat, first guess at the structure, which DFT may not use (11 atoms): 12 s on 4 vCPUs (AMD EPYC).", "r²SCAN single point, 3 runs (11 atoms, spin-polarised): from 14 s (45 k-points) to 21 s (60 k-points, light settings) on 4 vCPUs (Intel Xeon), summing to 56 s.", "r²SCAN single point, 9 runs (spin-polarised): from 7 s (22 atoms, 96 k-points) to 24 s (44 atoms, 16 k-points, light settings) on 16 vCPUs, summing to 2.1 min.", "r²SCAN relaxation (11 atoms, 100 k-points, spin-polarised, 5 steps): 11 s on 16 vCPUs (Intel Xeon).", "r²SCAN single point with band energies, 2 runs (11 atoms, 192 k-points, spin-polarised): 17 s (bands at 152 k-points) and 19 s (bands at 28 k-points) on 16 vCPUs (Intel Xeon).", "Together these used 50 vCPU-minutes."]}}